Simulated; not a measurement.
{"formula": "MgCd7Te8", "space_group": "F-43m", "property": "large polarons", "method": {"name": "r²SCAN+rVV10, by Fröhlich's model and Feynman's solution of it, from the band masses, the Born charges and the vibrations at Γ, with the response to a field in r²SCAN", "program": "dft", "known_error": "In our tests on six simple semiconductors and halides, the electrons' coupling lay within 20% of the value that follows from measurements in five (listed by Devreese, arXiv:cond-mat/0004497) and was half of it in CuCl (whose measured phonon we took from memory), and holes, edges of d or f bands and compounds of Pb, Bi or Po weren't tested."}, "notes": ["Spin–orbit coupling is left out. Where the edge is made of the p, d or f levels of Te, it can change a mass severalfold, and the other values change with the mass.", "Masses are in electron masses, at the polar phonons' energy from each band edge, and α is the Fröhlich coupling. The model leaves out short-range forces, which can trap a carrier whatever its α.", "The remaining notes are on the crystal's structure and ground state.", "The gap in r²SCAN+rVV10 is typically 20 to 30% too narrow, by our tests.", "With spin–orbit coupling a gap in r²SCAN+rVV10 is usually too narrow, so it needn't be nearer the real one than the gap without."], "caution": "Some of these results are doubtful; see the notes after them.", "structure": {"cell": {"a": 13.013}, "sites": [["Mg", "4a", 0, 0, 0], ["Cd", "4b", 0.5, 0.5, 0.5], ["Cd", "24g", 0.0007, 0.25, 0.25], ["Te", "16e", 0.1236, 0.1236, 0.1236], ["Te", "16e", 0.625, 0.625, 0.625]], "relaxed_in": "r²SCAN+rVV10", "starting_structure": "an ordered model of a disordered alloy, made by putting other elements into a structure from the Materials Project or the Crystallography Open Database and relaxing it with the learned potential PET-OMat"}, "values": {"electron_frohlich_coupling": 0.336, "electron_polaron_binding_meV": 7.2, "electron_polaron_mass_m_e": 0.11, "hole_frohlich_coupling": 0.796, "hole_polaron_binding_meV": 17, "hole_polaron_mass_m_e": 0.75, "mean_longitudinal_polar_phonon_meV": 21}, "ground_state": {"method": "r²SCAN+rVV10", "program": "dft", "energy_above_hull_meV_per_atom": 1, "magnetic_order": "none"}, "notes_on_the_results": {"notes": ["ε∞ is 7.08 and ε₀ is 9.94, and 1/ε∞ − 1/ε₀, as a mean over directions, is 0.0407. The longitudinal polar modes that screen most lie between 20 and 32 meV.", "Electrons: the conductivity mass is 0.10, and α uses ⟨√m⟩² = 0.10. Summed over the polar modes, α is 0.34, and with a mean phonon of 21 meV the length √(ħ/2mω) is 41.4 Å. The polaron is bound by 7.2 meV, and its mass is 0.11.", "Holes: the conductivity mass is 0.65, and α uses ⟨√m⟩² = 0.59, over 3 bands. Summed over the polar modes, α is 0.80, and with a mean phonon of 21 meV the length √(ħ/2mω) is 17.5 Å. The polaron is bound by 17.1 meV, and its mass is 0.75. By direction and band, the masses run from about 0.089 to 2.5 or more, so one mass stands for them only roughly.", "With so narrow a calculated gap, ε∞ and a light band's mass can be far off, and the polarons' values with them.", "The remaining notes are on the crystal's structure and ground state.", "The ground state's band edges weren't searched for again with spin–orbit coupling, so its gap with that may be too wide."]}, "run_times": {"this_property": ["r²SCAN+rVV10 finite-difference Γ-point phonons with their ground state (16 atoms, 4×4×4 k-mesh): 10 min on 4 vCPUs (Intel Xeon 6975P-C).", "r²SCAN DFPT permittivity and Born charges with their ground state (16 atoms, 4×4×4 k-mesh, 4×4×4 k-mesh for the density and further k-points of its own for the field's response): 8.3 min on 4 vCPUs (Intel Xeon Platinum 8375C).", "r²SCAN+rVV10 single point with band energies (16 atoms, 16 k-points, bands at 49 k-points): 22 s on 16 vCPUs (AMD EPYC).", "Together these used 79 vCPU-minutes."]}}